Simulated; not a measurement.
{"formula": "CeRhIn5", "space_group": "P4/mmm", "property": "relaxed structure and ground state", "method": {"name": "rVV10", "program": "VASP 6.6.1", "in_general": "The crystal is relaxed with density functional theory in VASP, a plane-wave PAW code, using rVV10, a nonlocal van der Waals functional, with spin. DFT starts from a learned potential's guess (PET-MAD or PET-OMat) where that lies near the starting structure, and from the starting structure too where the guess goes far. A few collinear magnetic orders are tried wherever a moment survives, and the relaxation keeps the starting symmetry unless such an order lowers it. All this is at 0 K, for perfectly ordered crystals, without zero-point energy, spin–orbit coupling or a Hubbard U. VASP gives the energies, forces and stresses, and our own optimiser moves the atoms and the cell, with the stress corrected for the finite cutoff.", "caveats": ["A partly filled f shell can have several states, which VASP didn't search, so this one may not be the lowest. We haven't tested this functional against measurements on such crystals."]}, "notes": ["Ce's 4f electrons are in the valence. Functionals often place such levels poorly, and we haven't tested rVV10 on them.", "A partly filled f shell can have several states, which VASP didn't search, so this one may not be the lowest. We haven't tested this functional against measurements on such crystals."], "caution": "Some of these results are doubtful; see the notes after them.", "structure": {"cell": {"a": 4.754, "c": 7.624}, "sites": [["Ce", "1a", 0, 0, 0], ["Rh", "1b", 0, 0, 0.5], ["In", "1c", 0.5, 0.5, 0], ["In", "4i", 0, 0.5, 0.3029]], "relaxed_in": "rVV10", "starting_structure": "a calculated one from the Materials Project", "before_relaxation": {"space_group": "P4/mmm", "cell": {"a": 4.696, "c": 7.536}, "sites": [["Ce", "1a", 0, 0, 0], ["Rh", "1b", 0, 0, 0.5], ["In", "1c", 0.5, 0.5, 0], ["In", "4i", 0, 0.5, 0.3048]]}}, "values": {"volume_Å3_per_atom": 24.61, "density_g_per_cm3": 7.88, "formation_energy_eV_per_atom": -0.41, "band_gap_eV": 0.0, "magnetic_order": "ferromagnetic", "net_spin_moment_μB_per_formula_unit": 0.98, "largest_atomic_spin_moment_μB": 0.8}, "notes_on_the_results": {"notes": ["Relaxed CeRhIn₅: space group P4/mmm, 7 atoms in the primitive cell, 24.61 Å³ per atom, 7.88 g/cm³", "Neighbours: Ce has 12 In (8 at 3.31 and 4 at 3.36 Å). Rh has 8 In at 2.81 Å [cube]. In1 has 8 In at 3.31 Å and 4 Ce at 3.36 Å [cuboctahedron]. In2 has 2 Rh at 2.81 Å, 7 In (1 at 3.00, 2 at 3.31 and 4 at 3.36 Å) and 2 Ce at 3.31 Å. The shortest Ce–Rh distance is 3.81 Å.", "Formation energy: −0.410 eV per atom, from fcc Ce (space group Fm-3m), fcc Rh (space group Fm-3m) and fcc In (space group Fm-3m, not its usual form).", "Magnetism: undecided, since the lowest states are too close to rank with confidence. One has opposed spins and no net moment, and the results here are for another, which is ferromagnetic, with a net moment of 0.98 μB per formula unit (μ₀M = 0.066 T). The moments within atomic spheres, whose radii are about 0.4 of each atom's shortest bond and so grow with it, are Ce 0.80 μB.", "No state is clearly lower than this one, of those found from nine collinear starts. On the structure relaxed from parallel spins, rougher runs with fewer k-points give the states these energies in meV per Ce, by the share of Ce–Ce pairs that are opposed: all at 4.75 Å and none at 7.62 Å, −1.7; parallel, 0; all at 4.75 Å and all at 7.62 Å, +0.2; 1/4 at 4.75 Å and half at 7.62 Å, +2.4. With the full k-points, and relaxed only where that promised a gain, the best other state lies 0.7 meV per Ce lower. That is within these runs' error, and here parallel spins are shown. The list leaves out further states, from +3.1 up.", "Band gap (rVV10): none, so it is a metal. The density of states at the Fermi level, averaged over about 0.1 eV, is 0.95 per eV per atom. Its spin polarisation is 50%, in favour of the majority spin."]}, "run_times": {"this_calculation": ["VASP, rVV10 single point, 18 runs: from 65 s (7 atoms, 150 k-points, light settings) to 91 min (14 atoms, 128 k-points, spin-polarised, light settings) on 16 vCPUs, summing to 4.7 h.", "VASP, rVV10 single point, 2 runs (28 atoms, spin-polarised, light settings): 75 min (48 k-points) and 6.9 h (64 k-points) on 32 vCPUs (AMD EPYC).", "The learned potential PET-OMat, finite-difference Hessian to precondition DFT's relaxation (7 atoms): 10 s on 4 vCPUs (AMD EPYC).", "VASP, rVV10 relaxation (7 atoms, 128 k-points, spin-polarised, 4 steps): 9.2 min on 16 vCPUs (AMD EPYC).", "VASP, rVV10 single point with band energies (7 atoms, 288 k-points, bands at 88 k-points, spin-polarised): 8.7 min on 16 vCPUs (AMD EPYC).", "Together these used 340 vCPU-hours."]}}